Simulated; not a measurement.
{"material": "amorphous SiO₂/largely crystalline HfO₂ with an oxide layer of 50% Pm and 50% Zr, at 3.6×10¹⁴ cations/cm²", "family": "thinner and thicker dipole layers between amorphous silica and largely crystalline hafnia", "design": {"dopant": "Pm", "codopant": "Zr", "share": 50, "cations": 4}, "added_cations_1e14_per_cm2": {"Pm": 1.81, "Zr": 1.81}, "method": "Learned potentials made this structure. NEP89 quenched the two films, and PET-MAD relaxed them, and then, with every mass set to 25 u, melted the middle of the stack at 5000 K, held it at 3200 K for 4.5 ps, cooled it to 1400 K in 9 ps and then to 100 K, and relaxed it. r²SCAN in our DFT code at 500 eV (PAW, Γ point, dipole correction) then relaxed it for up to 12 steps, towards 0.12 eV/Å. Atoms tagged 0 stayed where the potentials put them, and those tagged 2 moved as one body. The undoped stacks' and crystalline oxides' values were calculated beforehand in our DFT code, with the same PAW files. A threshold shift is the vacuum step of a blank, which is the same stack with a layer of HfO₂, less this stack's. The learned potential is poor for open 4f shells, so it melted La in place of Pm, and only the DFT relaxation tells the two apart. There Pm is trivalent, with its 4f electrons held in the core, so their levels are left out of the gap. The blank's layer has as many cations as this one. What HSE06 adds to the blank is taken from a blank with eight. No cell was tested for whether bonds still join the silica to the hafnia.", "check_against_measurements": "At this dose the method failed its check. With La, Al and Y, mean shifts from the blank were 0.165 V off, where predicting no shift gives 0.166, though the three came out in the measured order. From the stack with no layer, which wasn't the check's zero, they were 0.05 V off. The measured values were interpolated or scaled from other doses, and the other elements and quantities are unchecked at this one. No measured shift was compared for Pm. No measured shift was compared for Zr.", "limits": "There is no silicon channel, gate metal or fixed charge, and the layer was put at the interface by hand. The potentials have no explicit long-range electrostatics. PET-MAD's energies favour large dipoles more than r²SCAN's do, so it probably exaggerates differences between layers. The slab's free faces can set its gap. The melt's height is fixed by an assumed volume for each oxide, which the added thickness mostly repeats.", "note": "This is one small glass. Its step scatters from glass to glass by 0.6 to 1.2 V, depending on the layer, so only the mean of many is a prediction. A state's shares are as our DFT code divides it among the atoms, and another division would give other shares.", "caution": "Some of these results are doubtful; see the notes after them.", "zero_of_the_shifts": "The blank only adds HfO₂ to HfO₂, which should shift nothing, yet its vacuum step lies 0.21 ± 0.05 V from that of the stack with no layer, for an unknown cause. So the zero of these shifts is unsure by about that much, and those from the blank were mostly more negative than the measured ones.", "threshold_shift_of_all_cells_V": {"mean": -0.258, "standard_error": 0.069, "cells": 127, "mean_from_the_stack_with_no_layer": -0.045}, "r2SCAN": {"vacuum_step_hafnia_less_silica_eV": -2.096, "slab_gap_eV": 3.746, "highest_filled_state_shares": {"O": 0.96, "Si": 0.01, "Hf": 0.02, "Zr": 0.0, "Pm": 0.0}, "lowest_empty_state_shares": {"O": 0.4, "Si": 0.0, "Hf": 0.42, "Zr": 0.17, "Pm": 0.0}, "threshold_shift_V": 0.202, "largest_force_left_eV_per_angstrom": 0.034, "dopants": {"Pm": {"effective_coordination_number": 4.7, "oxygen_bond_angstrom": 2.298, "share_of_its_oxygens_on_Si": 0.44, "share_of_its_oxygens_on_Hf": 0.67}, "Zr": {"effective_coordination_number": 5.65, "oxygen_bond_angstrom": 2.077, "share_of_its_oxygens_on_Si": 0.09, "share_of_its_oxygens_on_Hf": 0.91}}, "Si_O_Si_bridges": 42, "oxygens_on_one_Si": 12, "O_O_bonds": 0}, "structure_from_the_learned_potentials": {"cell_angstrom": [10.5, 10.5, 28.0], "elements": "O O O Si O Si O Si O O O Si Si O Si O Si O O Si O O O Si Si O O O Si Si O Si O Si O Si O Si O Si O O Si O Si O O O O Si O O O O O O O O O O Si O Si O Si O O O O O Si O O O O O Hf O Hf Hf Hf Hf O O O O Hf O O Hf O O Hf O O Hf O O Hf O O O Hf O O O O Hf O Hf Hf O O O Hf O Hf O Hf O Hf O O Hf O O O O O O O O O O Hf Hf O Hf O Hf O O Hf O Zr O O O O Zr Pm Pm O O O", "tags": "00010110010111000001011011011100011010101001101101001010110000110101000111112111221121212222221222112111212122122211121211122221211211212212211211111111111", "positions_angstrom": [[5.747, 2.725, 7.686], [1.735, 3.892, 5.717], [0.318, 4.396, 7.864], [6.371, 2.856, 9.163], [6.294, 5.914, 7.546], [3.863, 2.249, 11.136], [0.625, 4.171, 10.384], [0.259, 4.372, 6.236], [9.318, 0.576, 5.456], [7.634, 5.103, 16.809], [5.131, 6.697, 5.45], [8.363, 9.374, 12.643], [0.788, 5.343, 9.178], [2.392, 2.443, 10.452], [8.843, 1.992, 6.116], [10.344, 5.91, 5.833], [7.461, 5.685, 8.648], [9.013, 8.357, 6.096], [1.593, 8.544, 7.82], [6.845, 0.396, 10.769], [6.5, 4.325, 5.495], [5.788, 9.727, 10.3], [7.26, 9.989, 13.701], [5.953, 2.95, 6.097], [2.817, 7.804, 8.739], [6.238, 5.761, 12.608], [3.918, 0.04, 8.682], [0.032, 6.457, 10.093], [0.154, 8.58, 14.225], [4.185, 9.954, 10.15], [9.634, 3.344, 5.626], [9.035, 6.769, 6.298], [1.346, 0.962, 8.488], [0.806, 2.536, 10.82], [0.457, 8.209, 17.323], [6.416, 5.857, 5.917], [0.508, 7.308, 13.275], [2.049, 9.017, 6.337], [3.817, 0.584, 11.243], [10.226, 0.905, 8.519], [7.264, 6.394, 10.111], [4.352, 7.884, 7.789], [3.193, 3.701, 6.445], [2.216, 6.261, 8.959], [7.45, 6.381, 11.746], [0.735, 9.336, 5.48], [3.272, 8.564, 10.122], [5.055, 2.91, 10.153], [9.304, 1.963, 7.685], [3.889, 1.239, 15.474], [8.743, 6.346, 7.87], [9.842, 10.011, 7.792], [0.522, 2.371, 12.394], [4.4, 3.028, 5.532], [8.209, 10.178, 11.229], [3.531, 5.275, 6.926], [7.143, 1.493, 9.608], [1.479, 4.719, 12.987], [7.236, 1.981, 5.781], [2.794, 10.474, 6.445], [9.833, 9.723, 6.192], [7.792, 6.409, 5.342], [6.55, 0.981, 13.638], [4.18, 2.349, 16.734], [3.943, 6.858, 6.553], [10.205, 1.572, 10.046], [7.516, 4.09, 8.965], [7.969, 7.83, 12.301], [2.828, 7.73, 5.739], [3.059, 2.506, 7.568], [2.815, 0.906, 7.797], [5.163, 1.01, 14.508], [2.354, 7.984, 18.938], [0.494, 5.244, 17.035], [2.41, 4.164, 15.288], [1.452, 9.09, 15.092], [0.479, 5.571, 22.227], [7.308, 10.306, 16.934], [0.474, 6.619, 18.566], [9.342, 3.935, 17.226], [2.23, 8.236, 21.123], [7.478, 5.572, 22.227], [8.744, 5.395, 12.189], [3.993, 4.998, 17.195], [7.479, 6.824, 20.644], [7.532, 2.64, 17.02], [9.228, 8.235, 21.126], [5.825, 5.401, 18.719], [7.476, 4.1, 20.84], [5.725, 2.984, 21.13], [0.477, 9.35, 20.84], [9.227, 4.424, 22.655], [7.48, 0.319, 22.233], [7.476, 1.573, 20.652], [5.589, 4.236, 15.155], [0.478, 0.318, 22.234], [5.733, 9.672, 22.655], [2.228, 4.422, 22.657], [2.172, 4.093, 17.283], [5.66, 2.653, 18.9], [7.481, 9.353, 20.836], [5.647, 7.965, 19.004], [0.175, 5.844, 12.017], [2.459, 1.547, 14.837], [5.723, 1.616, 22.606], [0.582, 2.628, 17.063], [2.226, 6.864, 22.595], [1.068, 3.088, 14.205], [5.728, 6.867, 22.597], [3.977, 5.572, 22.226], [3.981, 1.321, 18.529], [3.975, 4.098, 20.837], [9.226, 9.67, 22.658], [9.23, 1.614, 22.606], [2.276, 9.011, 16.968], [9.074, 7.933, 18.942], [7.522, 6.442, 18.531], [2.226, 1.612, 22.608], [7.491, 1.276, 18.418], [5.726, 4.426, 22.652], [5.673, 9.116, 17.342], [2.192, 5.481, 18.844], [5.6, 0.12, 18.711], [2.226, 2.981, 21.132], [0.478, 6.823, 20.642], [3.978, 6.824, 20.642], [2.231, 9.67, 22.653], [6.223, 1.18, 12.046], [9.23, 6.865, 22.599], [9.233, 2.659, 18.971], [2.136, 0.168, 18.207], [0.478, 1.572, 20.65], [9.84, 3.71, 15.087], [3.988, 7.849, 16.922], [9.226, 2.984, 21.131], [3.975, 6.521, 18.563], [3.975, 1.573, 20.65], [5.731, 8.236, 21.123], [9.885, 9.597, 13.166], [3.98, 0.319, 22.233], [3.983, 9.352, 20.839], [9.248, 5.378, 18.773], [5.813, 3.989, 17.152], [0.478, 4.098, 20.84], [8.942, 8.948, 17.063], [7.225, 7.78, 17.005], [7.53, 2.144, 14.055], [3.938, 3.036, 12.528], [9.418, 8.314, 15.262], [0.501, 1.363, 18.57], [4.0, 4.904, 13.668], [7.7, 4.304, 14.207], [3.996, 10.386, 16.504], [2.372, 2.69, 18.957], [9.421, 0.19, 18.187]]}, "structure_after_r2SCAN": {"cell_angstrom": [10.5, 10.5, 28.0], "elements": "O O O Si O Si O Si O O O Si Si O Si O Si O O Si O O O Si Si O O O Si Si O Si O Si O Si O Si O Si O O Si O Si O O O O Si O O O O O O O O O O Si O Si O Si O O O O O Si O O O O O Hf O Hf Hf Hf Hf O O O O Hf O O Hf O O Hf O O Hf O O Hf O O O Hf O O O O Hf O Hf Hf O O O Hf O Hf O Hf O Hf O O Hf O O O O O O O O O O Hf Hf O Hf O Hf O O Hf O Zr O O O O Zr Pm Pm O O O", "tags": "00010110010111000001011011011100011010101001101101001010110000110101000111112111221121212222221222112111212122122211121211122221211211212212211211111111111", "positions_angstrom": [[5.747, 2.725, 7.686], [1.735, 3.892, 5.717], [0.318, 4.396, 7.864], [6.417, 2.826, 9.133], [6.294, 5.914, 7.546], [3.936, 2.18, 11.099], [0.739, 4.129, 10.335], [0.259, 4.372, 6.236], [9.318, 0.576, 5.456], [7.782, 5.011, 16.471], [5.131, 6.697, 5.45], [8.516, 9.335, 12.435], [0.826, 5.323, 9.149], [2.469, 2.361, 10.402], [8.843, 1.992, 6.116], [10.344, 5.91, 5.833], [7.461, 5.685, 8.648], [9.013, 8.357, 6.096], [1.593, 8.544, 7.82], [6.924, 0.306, 10.592], [6.5, 4.325, 5.495], [5.827, 9.658, 10.182], [7.474, 9.987, 13.522], [5.953, 2.95, 6.097], [2.826, 7.802, 8.729], [6.288, 5.738, 12.573], [3.918, 0.04, 8.682], [0.016, 6.393, 10.058], [0.332, 8.575, 13.933], [4.223, 9.915, 10.122], [9.634, 3.344, 5.626], [9.035, 6.769, 6.298], [1.346, 0.962, 8.488], [0.886, 2.491, 10.757], [0.627, 8.101, 17.0], [6.416, 5.857, 5.917], [0.69, 7.261, 13.061], [2.049, 9.017, 6.337], [3.903, 0.523, 11.249], [10.226, 0.905, 8.519], [7.257, 6.392, 10.098], [4.352, 7.884, 7.789], [3.193, 3.701, 6.445], [2.238, 6.257, 8.962], [7.506, 6.352, 11.711], [0.735, 9.336, 5.48], [3.294, 8.54, 10.117], [5.119, 2.858, 10.135], [9.304, 1.963, 7.685], [4.039, 1.161, 15.212], [8.743, 6.346, 7.87], [9.842, 10.011, 7.792], [0.599, 2.314, 12.325], [4.4, 3.028, 5.532], [8.295, 10.062, 10.99], [3.531, 5.275, 6.926], [7.189, 1.428, 9.453], [1.619, 4.66, 12.867], [7.236, 1.981, 5.781], [2.794, 10.474, 6.445], [9.833, 9.723, 6.192], [7.792, 6.409, 5.342], [6.734, 0.956, 13.443], [4.323, 2.259, 16.478], [3.943, 6.858, 6.553], [10.216, 1.573, 10.036], [7.516, 4.09, 8.965], [8.069, 7.785, 12.229], [2.828, 7.73, 5.739], [3.059, 2.506, 7.568], [2.815, 0.906, 7.797], [5.34, 0.942, 14.294], [2.517, 7.883, 18.623], [0.681, 5.133, 16.763], [2.61, 4.084, 15.075], [1.629, 9.08, 14.797], [0.646, 5.436, 21.906], [7.468, 10.225, 16.642], [0.641, 6.519, 18.249], [9.496, 3.865, 16.903], [2.397, 8.101, 20.801], [7.645, 5.437, 21.906], [8.78, 5.336, 12.144], [4.157, 4.901, 16.943], [7.646, 6.689, 20.322], [7.681, 2.552, 16.742], [9.395, 8.1, 20.804], [6.007, 5.296, 18.425], [7.643, 3.965, 20.518], [5.892, 2.849, 20.808], [0.644, 9.216, 20.518], [9.394, 4.289, 22.333], [7.646, 0.185, 21.912], [7.643, 1.438, 20.33], [5.692, 4.141, 14.919], [0.645, 0.184, 21.912], [5.9, 9.538, 22.334], [2.395, 4.287, 22.336], [2.356, 3.99, 17.047], [5.815, 2.527, 18.608], [7.648, 9.218, 20.515], [5.836, 7.849, 18.679], [0.24, 5.73, 11.947], [2.594, 1.441, 14.617], [5.89, 1.481, 22.285], [0.756, 2.519, 16.671], [2.393, 6.729, 22.274], [1.196, 3.027, 14.087], [5.895, 6.732, 22.276], [4.144, 5.437, 21.904], [4.146, 1.181, 18.23], [4.142, 3.964, 20.516], [9.393, 9.536, 22.336], [9.397, 1.479, 22.285], [2.444, 8.92, 16.664], [9.242, 7.835, 18.629], [7.68, 6.355, 18.199], [2.392, 1.477, 22.287], [7.652, 1.174, 18.111], [5.892, 4.291, 22.33], [5.849, 9.017, 17.023], [2.362, 5.388, 18.576], [5.761, -0.007, 18.419], [2.393, 2.846, 20.811], [0.645, 6.688, 20.321], [4.145, 6.689, 20.321], [2.398, 9.535, 22.332], [6.357, 1.115, 11.869], [9.397, 6.73, 22.278], [9.424, 2.558, 18.648], [2.284, 0.066, 17.896], [0.645, 1.437, 20.329], [9.917, 3.752, 14.832], [4.157, 7.757, 16.611], [9.393, 2.849, 20.81], [4.146, 6.429, 18.254], [4.142, 1.438, 20.329], [5.898, 8.101, 20.802], [10.076, 9.562, 12.844], [4.147, 0.184, 21.912], [4.15, 9.217, 20.518], [9.398, 5.291, 18.447], [5.965, 3.88, 16.88], [0.645, 3.964, 20.519], [9.116, 8.876, 16.766], [7.407, 7.698, 16.67], [7.697, 2.137, 13.827], [4.019, 2.963, 12.482], [9.58, 8.325, 14.948], [0.661, 1.288, 18.23], [4.111, 4.848, 13.493], [7.769, 4.27, 14.032], [4.166, 10.3, 16.231], [2.51, 2.563, 18.656], [9.589, 0.099, 17.877]]}, "notes_on_the_results": {"known_limit": "Where our DFT code holds a lanthanide's 4f shell in the core, it uses pslibrary's PAW files with an added f projector. That projector was set by agreement with VASP, so a repeat in VASP isn't wholly independent. "}, "run_times": ["melt and quench of 2 cells with the learned potential PET-MAD, 64 runs (155 atoms): 2,363 to 4,359 s each on 4 vCPUs (AMD EPYC, Intel Xeon).", "r²SCAN relaxation in our DFT code, 127 runs (155 atoms): 109 to 729 s each on 16 vCPUs (AMD EPYC, Intel Xeon).", "HSE06 single point in our DFT code, 4 runs (155 atoms): 402 to 594 s each on 16 vCPUs (AMD EPYC)."]}